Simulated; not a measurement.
{"formula": "Fe3Ni3Ga2", "space_group": "Pmmm", "property": "magnetocrystalline anisotropy and orbital moments", "method": {"name": "r²SCAN with spin–orbit coupling, in the projected form, by second variation, summed by tetrahedra", "program": "dft", "known_error": "On 20 ferromagnetic metals in our tests, given their measured structures and orders, it had the measured easy direction for 16 and the anisotropy constant within a factor of two for 10, but another order can reverse its sign. r²SCAN has no unique form for spins that can tilt. On 60 random magnets with small cells, in the DFT code but with smearing, older PAW data and coarser k-meshes, the spin–orbit part in its multicollinear form, which we trust less, differed from the projected form's by a median of 21%, and had the other sign for 6. In the projected form, second variation came within 10% of self-consistent runs for 56 of the 58 of those that had both."}, "notes": ["In the calculated order, spins are parallel out to 3.45 Å, and opposed in all of the Fe2–Fe2 pairs at 3.51 Å and in none of the Fe1–Fe1 pairs at 3.63 Å. An element's sites are numbered as they come in the structure. The real crystal's pattern can be another.", "The anisotropy is for 0 K, and includes the dipolar energy. We haven't tested the orbital moments against measurements.", "The remaining notes are on the crystal's structure and ground state.", "r²SCAN puts the magnetic metals Cr, Fe and Co too low in energy beside many of their compounds, so one that has been made can seem unstable, most of all where that element is among its competing phases.", "r²SCAN can give a metal moments that are too large, or that the real one lacks, and can choose the wrong order."], "caution": "Some of these results are doubtful; see the notes after them.", "structure": {"cell": {"a": 3.631, "b": 3.725, "c": 6.963}, "sites": [["Fe", "1a", 0, 0, 0], ["Fe", "2s", 0.5, 0, 0.2477], ["Ni", "1c", 0, 0, 0.5], ["Ni", "1f", 0.5, 0.5, 0], ["Ni", "1h", 0.5, 0.5, 0.5], ["Ga", "2r", 0, 0.5, 0.2587]], "relaxed_in": "r²SCAN", "starting_structure": "a calculated one from the Alexandria database"}, "values": {"anisotropy_constant_MJ_per_m3": 0.16, "anisotropy_energy_meV_per_magnetic_atom": 0.024, "easy_axis": "a", "hard_axis": "c", "direction_is_clear_of_the_k_point_error": true, "orbital_moments_μB": {"spins along a": {"Fe1": 0.049, "Fe2": 0.048, "Ni2": 0.048}, "spins along b": {"Fe1": 0.043, "Fe2": 0.049, "Ni2": 0.035}}}, "ground_state": {"method": "r²SCAN", "program": "dft", "energy_above_hull_meV_per_atom": 50, "magnetic_order": "antiferromagnetic"}, "notes_on_the_results": {"notes": ["Spin–orbit coupling is added to the collinear state by second variation. In r²SCAN the spin moments within atomic spheres are Fe1 ±2.80, Fe2 ±2.92, Ni2 ±0.56, Ga ±0.06 μB. The magnetic atoms are taken to be those of Fe1, Fe2 and Ni2.", "The easiest direction is a. Spins along b cost 0.0238 meV per magnetic atom more, and along c, the hardest, 0.1497. The barrier between the first two is K = 0.162 MJ/m³, to within about 0.016 from the k-points and how they are summed.", "In meV per magnetic atom, the energy along b less that along a is made of −0.0089 from spin–orbit coupling in second variation with smearing, +0.0045 from removing the smearing and +0.0282 from the dipolar fields between the atoms (without a sample's shape). Half the change in each element's spin–orbit energy is Fe −0.0742, Ni +0.0650, Ga −0.0008. That splits what two elements cause together equally between them, and would add up to the first part if second order were exact. The shares leave out what removing the smearing adds, so they are at best a rough guide to which element causes the anisotropy.", "Orbital moments are means over a site's atoms, projected on orthogonalised (Löwdin) atomic orbitals, in second variation, and positive where parallel to the atom's spin.", "The elements' parts nearly cancel, so second variation may be far off a self-consistent result.", "The dipolar part is summed over the spin density of the run without spin–orbit coupling. It leaves out each atom's field on itself, taking an atom to be all the points that lie nearest to it. With touching spheres as the atoms, it would be +0.0272 meV per magnetic atom, in place of +0.0282.", "In its projected form, r²SCAN sees the spin density only along the direction that is being tested, so a tilt of the spins away from that direction has no exchange field.", "The finest k-mesh has 1,600 points. The directions' energies are summed on it by tetrahedra, which have no smearing but converge more slowly with the k-mesh. The density, the spin and orbital moments and the elements' shares have a Gaussian smearing of 0.1 eV. The PAW data and the cutoff, of 561 eV, are the defaults of the DFT code."]}, "run_times": {"this_property": ["r²SCAN single point (16 atoms, 200 k-points, spin-polarised): 55 s on 8 vCPUs (Intel Xeon).", "NumPy and SciPy, dipolar sum over the spin density: 10 s on 8 vCPUs (Intel Xeon).", "r²SCAN single point with force-theorem magnetic anisotropy, continued from the converged state (16 atoms, 200 k-points, 1,600-point k-mesh for the non-self-consistent bands, spin-polarised): 10 min on 8 vCPUs (Intel Xeon).", "Together these used 90 vCPU-minutes."]}}